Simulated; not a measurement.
{"formula": "CdGa4Sb4S", "space_group": "R3m", "property": "second-order optical susceptibility", "method": {"name": "r²SCAN perturbation theory to third order, for the electrons at low frequency with the ions held, on the structure from r²SCAN+rVV10", "program": "The DFT code, with our own scripts for the figures over directions", "known_error": "The error of these figures isn't known, since our tests against measurement counted no such run."}, "notes": ["The response has local fields but no excitons, and keeps r²SCAN's own gap, which is about 0.4 eV on its k-mesh, though a mesh can miss the band edges.", "If spin–orbit coupling, which this response leaves out, makes the real gap narrower than r²SCAN's is without it, the electrons' response is probably larger, and if it closes or inverts the gap these values don't hold.", "The remaining notes are on the crystal's structure and ground state.", "The ground state's two gaps alone don't show whether spin–orbit coupling has inverted the bands.", "With spin–orbit coupling a gap in r²SCAN+rVV10 is usually too narrow, unless the bands are inverted, so it needn't be nearer the real one than the gap without."], "caution": "Some of these results are doubtful; see the notes after them.", "structure": {"cell": {"a": 4.289, "c": 52.38}, "sites": [["Cd", "3a", 0, 0, 0], ["Ga", "3a", 0, 0, 0.1961], ["Ga", "3a", 0, 0, 0.3946], ["Ga", "3a", 0, 0, 0.5969], ["Ga", "3a", 0, 0, 0.7952], ["Sb", "3a", 0, 0, 0.1455], ["Sb", "3a", 0, 0, 0.5463], ["Sb", "3a", 0, 0, 0.7446], ["Sb", "3a", 0, 0, 0.9471], ["S", "3a", 0, 0, 0.3504]], "relaxed_in": "r²SCAN+rVV10", "starting_structure": "a calculated one, made by putting other elements into a structure from the Materials Project or the Crystallography Open Database and relaxing it with the learned potential PET-OMat"}, "values": {"powder_d_pm_per_V": null, "largest_d_with_pump_and_harmonic_polarised_alike_pm_per_V": null}, "ground_state": {"method": "r²SCAN+rVV10", "program": "dft", "energy_above_hull_meV_per_atom": 8, "magnetic_order": "none"}, "notes_on_the_results": {"notes": ["This run failed a check, so its figures are only in these notes, as calculated, and aren't given as values. In r²SCAN+rVV10 the least direct gap is only 0.41 eV, under our limit of 0.7 eV, below which a response of third order depends strongly on the gap, and may not be converged.", "d = χ⁽²⁾/2 in pm/V, with x along a and z along c: d₃₃ = −216, d₂₂ = +196, d₃₁ = +42.0, and symmetry gives the rest.", "Kurtz and Perry's root mean square over orientations, as for a powder, is 162 pm/V. With the pump and its harmonic polarised alike, d reaches 216 pm/V, along c.", "The electrons' refractive index at low frequency is 3.637 for light polarised across c and 3.420 along it. Miller's ratio, the powder's d over the cube of the mean susceptibility of 11.7, is 0.101 pm/V. The run bounds its own numerical error at 0.15 pm/V in an entry of d.", "The remaining notes are on the crystal's structure and ground state.", "In r²SCAN+rVV10, a gap as narrow as this crystal's is often half the real one, or less."]}, "run_times": {"this_property": ["r²SCAN DFPT Raman tensors and χ⁽²⁾ with their ground state (10 atoms, 49 k-points, 1,323-point k-mesh for the density and further k-points of its own for the field's response): 49 min on 16 vCPUs (AMD EPYC)."]}}